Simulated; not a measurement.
{"property": "core-level binding energies and their shifts (XPS)", "surface": "bare W(110)", "species": "ZnEt2 (diethylzinc), after a reaction on the surface. It is split into C2H5Zn (bonded to the surface's W) and C2H5 (bonded to the surface's W). Within the adsorbate 1 Zn–C bond opened.", "structure_from": "r²SCAN+rVV10 in our DFT code relaxed it, after a search with a learned potential. That search was for the whole adsorbate and met this product on the way, so other products may lie lower, and the barrier to it wasn't calculated. In that functional it lies at -3.15 eV from the clean slab and the free adsorbate.", "series": ["Core levels of the products of the adsorption of ZnEt2 on the close-packed faces of bare metals, changing the metal", "Core levels of the products of the adsorption of ZnEt2 on the metals, nitrides and oxides that meet in selective deposition, changing the surface"], "slab": "The slab was cut from the bulk crystal, with 4 atomic layers. The lowest 2 are held at the bulk's places. Here its cell has 64 W, Zn, 4 C and 10 H in all, on 1.13 nm², which makes 0.88 of the added species per nm².", "definition": "A binding energy is the energy that takes one electron out of that atom's core shell, with the other electrons relaxed and the nuclei held, as in the main line of an X-ray photoelectron spectrum (XPS). It counts from the Fermi level. For a shift from a gas, the clean face's work function is added. A shift is this line less the other, so that a positive one is a higher binding energy. Its initial-state part is the change in the depth of the shell's Kohn–Sham level without a hole, and its final-state part is the rest, which is negative where the hole is better screened. Satellites, multiplets and vibrations are left out.", "method": "Plane-wave PAW DFT in VASP 6.6.1, in r²SCAN, RPBE and PBEsol, all on that one structure, with a cutoff of 450 eV, real-space projectors, Gaussian smearing of 0.15 eV, a Γ-centred 3×3 mesh, and the Coulomb kernel cut off across the vacuum. The PAW files are W_sv_GW, Zn, C and H. Each energy is the difference of two self-consistent total energies, with and without the hole (ΔSCF). The hole is spherical and has no spin, and the rest of the core is frozen. The runs have no spin. The electron goes to the Fermi level. Our own classical correction, for a charge and its mirror image with the calculated dipole, takes out the repulsion of the hole's periodic images. Charges are Bader's, from critic2, and count the hole's own. They're only a rough guide to a shift, since a hole makes its atom's basin swell, and the border between two atoms of one element moves easily. So a species' gain of Bader electrons overstates what the hole draws from the slab, most of all where its atom is bonded to the surface. A bond here is a distance within about 0.4 Å of the sum of two covalent radii.", "scale": "The calculation gives only differences, so each functional is made to match one measured line of each element, which no shift depends on: Zn 2p3/2 at 1021.8 eV from the Fermi level in zinc (as given by the X-Ray Data Booklet); C 1s at 290.84 eV in CH4 gas (as given by Wang and Chong, 2025); W 4f7/2 at 31.4 eV from the Fermi level in tungsten (as given by the X-Ray Data Booklet).", "known_errors": "Our lab check was on faces of metals, clean and with atoms or small molecules. r²SCAN missed 19 measured shifts of the substrate's own top atoms by 0.07 eV on average, or 20% of their mean size (RPBE by 0.06 eV and PBEsol by 0.06 eV), and by 0.1 at most, and had the right sign in 15 of the 15 of 0.2 eV or more. It missed 34 binding energies by 0.20 eV on average, or 0.05% (RPBE by 0.26 eV and PBEsol by 0.27 eV), and by 0.7 at most. In a change of those from one species or surface to another it missed by 0.29 eV, or 23% of the changes' mean size. That met our own marks. It had no case like this one, with such a species on this sort of substrate, so these values' errors may be larger. The scale of Zn is set in a metallic crystal, and carries over to other materials less well. On such scales r²SCAN's binding energies of gases were off from measurements by -0.1 to +0.1 eV for Sn, -1.2 to -0.3 eV for Ti, -1.1 to -0.3 eV for Cr, +0.3 to +0.4 eV for Fe and +0.2 to +0.9 eV for Co (at most 0.3%), and no other element was tested. A distance between such a line and another element's has that error too, and shifts between like compounds should be surer. On the molecules by which we chose the PAW files, r²SCAN's shifts differed on average from those of all-electron PySCF, whose whole core relaxes, by 0.14 eV for Zn (6%; 3 molecules; 0.29 eV in the final-state part alone), 0.05 eV for C (1%; 10 molecules; 0.03 eV in the final-state part alone) and 0.07 eV for W (1%; 4 molecules; 0.03 eV in the final-state part alone). In tests on Al, Cu or Ru, a line moved by 0.02 eV on average and 0.07 at most with the holes twice as far apart, at the same coverage (6 holes, in PBEsol); by 0.01 eV on average and 0.02 at most with a finer k-mesh (6 holes, in PBEsol); by 0.04 eV on average and 0.14 at most with a cutoff of 600 eV and exact projectors (6 holes, in r²SCAN). At the top of a tall species the holes' distance moved one by 0.11 eV. No thicker slab of a metal was tested. No shift of a surface species from a free molecule was checked against measurements, and such a one also has the error of the face's vacuum level. The lines are for this coverage, and include the field of the species in the other cells. In three PBEsol tests outside metals, a quarter of the coverage moved a line by 0.14 to 0.37 eV, or 14 to 27% of the species' change to the vacuum level. A line also depends on its structure: bonds 0.02 Å shorter moved one molecule's Hf 4f by 0.22 eV.", "substrate": {"about": "Its own lines are of a hole in a supercell of 64 atoms of the bulk crystal, at the slab's calculated lattice. The scales' crystals have lattices of their own, so even a pure metal's line can differ a little from the one that sets its scale.", "binding_energy_eV": {"W 4f7/2": {"r²SCAN": 31.39, "RPBE": 31.39, "PBEsol": 31.39}}, "clean_face's_work_function_eV": {"r²SCAN": 4.92, "RPBE": 4.68, "PBEsol": 4.92}, "work_function_with_the_species_in_r²SCAN_eV": 4.39}, "lines": [{"line": "Zn 2p3/2", "atom": "Zn1", "which_is": "Zn in C2H5Zn, bonded to C, and to 3 W of the surface", "atoms_like_it_with_itself": 1, "bond_lengths_ang": {"C": [1.96], "surface W": [2.71, 2.71, 2.8]}, "height_over_the_clean_face's_outermost_heavy_atom_ang": 2.1, "binding_energy_eV": {"r²SCAN": 1020.95, "RPBE": 1020.99, "PBEsol": 1020.99}, "shifts": [{"from": "free ZnEt2's Zn bonded to 2 C", "eV": {"r²SCAN": -2.55, "RPBE": -2.6, "PBEsol": -2.46}, "initial-state_part_in_r²SCAN_eV": 0.82, "final-state_part_in_r²SCAN_eV": -3.37}], "in_r²SCAN": {"bader_charge_without_and_with_the_hole_e": [0.25, 0.45], "species'_gain_of_bader_electrons_with_the_hole": 0.85, "correction_for_the_hole's_images_already_included_eV": 0.0}}, {"line": "C 1s", "atom": "C2", "which_is": "C in C2H5, bonded to 2 H and C, and to 3 W of the surface", "atoms_like_it_with_itself": 1, "bond_lengths_ang": {"H": [1.13, 1.13], "C": [1.52], "surface W": [2.26, 2.45, 2.45]}, "height_over_the_clean_face's_outermost_heavy_atom_ang": 1.8, "binding_energy_eV": {"r²SCAN": 284.81, "RPBE": 284.86, "PBEsol": 284.94}, "shifts": [{"from": "free ZnEt2's C bonded to 2 H, C and Zn", "eV": {"r²SCAN": 0.27, "RPBE": 0.11, "PBEsol": 0.24}, "initial-state_part_in_r²SCAN_eV": 3.13, "final-state_part_in_r²SCAN_eV": -2.86}], "in_r²SCAN": {"bader_charge_without_and_with_the_hole_e": [-0.53, -1.24], "species'_gain_of_bader_electrons_with_the_hole": 0.67, "correction_for_the_hole's_images_already_included_eV": 0.0}}, {"line": "C 1s", "atom": "C3", "which_is": "C in C2H5, bonded to 3 H and C, and to W of the surface", "atoms_like_it_with_itself": 1, "bond_lengths_ang": {"H": [1.09, 1.09, 1.15], "C": [1.52], "surface W": [2.52]}, "height_over_the_clean_face's_outermost_heavy_atom_ang": 2.6, "binding_energy_eV": {"r²SCAN": 284.96, "RPBE": 284.97, "PBEsol": 284.97}, "shifts": [{"from": "free ZnEt2's C bonded to 3 H and C", "eV": {"r²SCAN": -0.49, "RPBE": -0.67, "PBEsol": -0.52}, "initial-state_part_in_r²SCAN_eV": 2.38, "final-state_part_in_r²SCAN_eV": -2.87}], "in_r²SCAN": {"bader_charge_without_and_with_the_hole_e": [-0.06, -1.12], "species'_gain_of_bader_electrons_with_the_hole": 0.6, "correction_for_the_hole's_images_already_included_eV": -0.01}}, {"line": "C 1s", "atom": "C4", "which_is": "C in C2H5Zn, bonded to 2 H, C and Zn", "atoms_like_it_with_itself": 1, "bond_lengths_ang": {"H": [1.09, 1.1], "C": [1.53], "Zn": [1.96]}, "height_over_the_clean_face's_outermost_heavy_atom_ang": 4.0, "binding_energy_eV": {"r²SCAN": 283.12, "RPBE": 283.25, "PBEsol": 283.29}, "shifts": [{"from": "free ZnEt2's C bonded to 2 H, C and Zn", "eV": {"r²SCAN": -1.42, "RPBE": -1.51, "PBEsol": -1.41}, "initial-state_part_in_r²SCAN_eV": 0.72, "final-state_part_in_r²SCAN_eV": -2.14}], "in_r²SCAN": {"bader_charge_without_and_with_the_hole_e": [-0.3, -1.13], "species'_gain_of_bader_electrons_with_the_hole": 0.68, "correction_for_the_hole's_images_already_included_eV": -0.12}}, {"line": "C 1s", "atom": "C5", "which_is": "C in C2H5Zn, bonded to 3 H and C", "atoms_like_it_with_itself": 1, "bond_lengths_ang": {"H": [1.09, 1.1, 1.1], "C": [1.53]}, "height_over_the_clean_face's_outermost_heavy_atom_ang": 4.1, "doubt": "The hole draws much of an electron from the slab, although it lies over 4 Å above the surface. That state may be weak in a spectrum, whose main line would then lie higher.", "binding_energy_eV": {"r²SCAN": 284.27, "RPBE": 284.37, "PBEsol": 284.3}, "shifts": [{"from": "free ZnEt2's C bonded to 3 H and C", "eV": {"r²SCAN": -1.18, "RPBE": -1.28, "PBEsol": -1.19}, "initial-state_part_in_r²SCAN_eV": 0.64, "final-state_part_in_r²SCAN_eV": -1.82}], "in_r²SCAN": {"bader_charge_without_and_with_the_hole_e": [0.01, -1.09], "species'_gain_of_bader_electrons_with_the_hole": 0.55, "correction_for_the_hole's_images_already_included_eV": -0.16}}, {"line": "W 4f7/2", "atom": "W6", "which_is": "surface W bonded to H and 10 W, and to 2 C of the species", "atoms_like_it_with_itself": 1, "bond_lengths_ang": {"H": [2.05], "W": "2.74 to 3.18", "species C": [2.26, 2.52]}, "height_over_the_clean_face's_outermost_heavy_atom_ang": 0.1, "binding_energy_eV": {"r²SCAN": 31.35, "RPBE": 31.36, "PBEsol": 31.36}, "shifts": [{"from": "the substrate's own line", "eV": {"r²SCAN": -0.04, "RPBE": -0.03, "PBEsol": -0.03}, "initial-state_part_in_r²SCAN_eV": 0.0, "final-state_part_in_r²SCAN_eV": -0.04}], "in_r²SCAN": {"bader_charge_without_and_with_the_hole_e": [0.26, -0.32], "correction_for_the_hole's_images_already_included_eV": 0.0}}, {"line": "W 4f7/2", "atom": "W7", "which_is": "surface W bonded to H and 10 W, and to C of the species", "atoms_like_it_with_itself": 2, "bond_lengths_ang": {"H": [2.14], "W": "2.70 to 3.15", "species C": [2.45]}, "height_over_the_clean_face's_outermost_heavy_atom_ang": 0.0, "binding_energy_eV": {"r²SCAN": 31.23, "RPBE": 31.24, "PBEsol": 31.24}, "shifts": [{"from": "the substrate's own line", "eV": {"r²SCAN": -0.16, "RPBE": -0.16, "PBEsol": -0.15}, "initial-state_part_in_r²SCAN_eV": -0.04, "final-state_part_in_r²SCAN_eV": -0.12}], "in_r²SCAN": {"bader_charge_without_and_with_the_hole_e": [0.11, -0.47], "correction_for_the_hole's_images_already_included_eV": 0.0}}, {"line": "W 4f7/2", "atom": "W8", "which_is": "surface W bonded to 10 W, and to Zn of the species", "atoms_like_it_with_itself": 3, "bond_lengths_ang": {"W": "2.67 to 3.19", "species Zn": [2.71]}, "height_over_the_clean_face's_outermost_heavy_atom_ang": 0.0, "binding_energy_eV": {"r²SCAN": 31.08, "RPBE": 31.09, "PBEsol": 31.1}, "shifts": [{"from": "the substrate's own line", "eV": {"r²SCAN": -0.32, "RPBE": -0.31, "PBEsol": -0.29}, "initial-state_part_in_r²SCAN_eV": -0.22, "final-state_part_in_r²SCAN_eV": -0.1}], "in_r²SCAN": {"bader_charge_without_and_with_the_hole_e": [-0.04, -0.65], "range_of_the_like_atoms'_initial-state_shifts_from_this_one_eV": [-0.01, 0.06], "correction_for_the_hole's_images_already_included_eV": 0.0}}], "agreement_of_the_functionals": {"shifts_whose_sign_they_agree_on": 7, "shifts_whose_sign_they_disagree_on": 0, "other_shifts_within_0.1_eV_of_zero_in_one_or_more": 1, "their_mean_span": "0.09 eV, or 11% of the shifts' mean size"}, "clean_face's_top_atoms'_binding_energies_in_r²SCAN_eV": ["W bonded to 10 W, 0.0 Å deep: 31.16", "W bonded to 14 W, 2.2 Å deep: 31.40"], "structure": {"about": "In Å, with z along the outward normal. The atoms with lines are numbered, and the rest of the species and the slab's nearest atoms follow.", "cell_ang": [[10.951, 0.0, 0.0], [-3.65, 10.325, 0.0], [0.0, 0.0, 22.0]], "atoms": ["Zn1 0.00 0.00 0.00", "C2 5.21 0.18 -0.39", "C3 4.18 0.93 0.45", "C4 0.66 -0.21 1.83", "C5 1.45 -1.51 2.00", "W6 3.97 1.05 -2.06", "W7 6.71 1.03 -2.12", "W8 1.23 1.05 -2.17", "H 1.89 -1.61 3.00", "H 0.82 -2.39 1.84", "H 2.27 -1.60 1.27", "H 1.29 0.66 2.06", "H -0.18 -0.18 2.52", "H 3.59 0.26 1.07", "H 4.63 1.73 1.03", "H 3.36 1.48 -0.15", "H 6.25 0.52 -0.09", "H 5.22 -0.91 -0.08", "W 4.89 -1.53 -2.12", "W 0.31 -0.24 -4.31", "W 2.15 2.33 -4.32", "W 5.78 -0.24 -4.31", "W -0.60 -1.56 -2.14", "W -1.53 1.02 -2.11", "W 7.63 2.34 -4.32", "W 4.88 2.33 -4.31", "W 2.12 -1.54 -2.15", "W 0.31 3.63 -2.16", "W 3.06 -0.25 -4.31", "W 3.05 3.65 -2.18", "W 7.66 -1.56 -2.16", "W 5.79 3.64 -2.16", "W -0.60 2.34 -4.32", "W 8.52 -0.24 -4.31", "W 8.52 3.61 -2.15"]}, "run_times": ["the ground state of a slab in VASP, in PBEsol and then RPBE and then r²SCAN (79 atoms): 7,645 s on 16 vCPUs (AMD EPYC).", "a core hole of a slab in VASP, in PBEsol and then RPBE and then r²SCAN, 8 runs (79 atoms): 4,342 to 11,393 s each on 16 vCPUs (AMD EPYC, Intel Xeon)."]}